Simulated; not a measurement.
{"series": "Permittivity and gap: rutile TiO₂ with n times 1 Pb for Ti and 2 F for O, in the lowest arrangement found, stress-free", "what_changes": "the share", "about": "These values are gathered from the members' own records, and the series may have further members that aren't given here. A pair of members is compared in the methods that have both. The methods disagree on it if two put it in opposite orders, each by more than any stated margin, and it's otherwise too close to tell if one is within that margin. Signs are counted likewise. A percentage is null where the mean size is within the margin. Agreement between methods doesn't show that they're right.", "quantities": [{"quantity": "1000 over the mean static permittivity", "methods_and_checks": [{"for": ["n = 0"], "about": "DFT in VASP at 0 K, in small ordered cells, from structures that the learned potential PET-MAD proposed. Each functional has its own relaxations. A ferroelectric cell's permittivity is that of one frozen domain. So a dopant or strain that makes it more polar can lower it here, and yet raise it at room temperature, by bringing the Curie point nearer. No such permittivity has a check against measurements. Of the checks against measurements that bear on such cells, r²SCAN+rVV10 passed 1 and missed 2, as the members' records say. Undoped rutile TiO₂ is much too soft here. Its permittivity in r²SCAN+rVV10 is about 270 along a and 440 along c, against a measured 90 and 167 at room temperature, and 115 and 251 at 4 K (Samara and Peercy). So it probably turns polar too readily with strain or dopants. In PBEsol even the stress-free crystal distorts, by its vibration at (½, ½, ¼), which the real one doesn't."}, {"for": ["n = 1 in 16 formula units, Ti₁₅PbO₃₀F₂", "n = 1 in 8 formula units, Ti₇PbO₁₄F₂"], "about": "DFT in VASP at 0 K, in small ordered cells, from structures that the learned potential PET-MAD proposed. Each functional has its own relaxations. A ferroelectric cell's permittivity is that of one frozen domain. So a dopant or strain that makes it more polar can lower it here, and yet raise it at room temperature, by bringing the Curie point nearer. No such permittivity has a check against measurements. Of the checks against measurements that bear on such cells, r²SCAN+rVV10 passed 1 and missed 3, as the members' records say. It missed the check of changes with doping and alloying. A doped cell is one arrangement in one shape of cell, either of which can decide the sign of a change. Undoped rutile TiO₂ is much too soft here. Its permittivity in r²SCAN+rVV10 is about 270 along a and 440 along c, against a measured 90 and 167 at room temperature, and 115 and 251 at 4 K (Samara and Peercy). So it probably turns polar too readily with strain or dopants. In PBEsol even the stress-free crystal distorts, by its vibration at (½, ½, ¼), which the real one doesn't."}], "members": [{"member": "n = 0", "note": "Its own record lists a doubt.", "r²SCAN+rVV10": 3.1, "PBEsol": 2.1, "LDA": 4.1}, {"member": "n = 1 in 16 formula units, Ti₁₅PbO₃₀F₂", "note": "By formal charges, its ions' shifts give a polarisation in µC/cm² of 1.7 in r²SCAN+rVV10, 2.5 in PBEsol and 0.3 in the LDA. Its own record lists a doubt.", "r²SCAN+rVV10": 5.8, "PBEsol": 4.4, "LDA": 6.6}, {"member": "n = 1 in 8 formula units, Ti₇PbO₁₄F₂", "note": "By formal charges, its ions' shifts give a polarisation in µC/cm² of 5.2 in r²SCAN+rVV10, 4.7 in PBEsol and 4.4 in the LDA.", "r²SCAN+rVV10": 29.2, "PBEsol": 27.5, "LDA": 31.4}], "agreement": {"margin": 0.4, "all methods": {"on_each_member's_sign": {"agree": 3, "disagree": 0}, "on_each_pair's_order": {"agree": 3, "disagree": 0}}, "PBEsol against r²SCAN+rVV10": {"on_each_member's_sign": {"agree": 3, "disagree": 0}, "on_each_pair's_order": {"agree": 3, "disagree": 0}, "mean_difference": -1.37, "mean_absolute_difference_as_percent_of_the_mean_size": 10.8, "mean_absolute_difference_in_changes_between_members_as_percent_of_their_mean_size": 2.7}, "LDA against r²SCAN+rVV10": {"on_each_member's_sign": {"agree": 3, "disagree": 0}, "on_each_pair's_order": {"agree": 3, "disagree": 0}, "mean_difference": 1.33, "mean_absolute_difference_as_percent_of_the_mean_size": 10.5, "mean_absolute_difference_in_changes_between_members_as_percent_of_their_mean_size": 5.4}}}, {"quantity": "the permittivity between fields of ±1 MV/cm along the most polarisable axis", "methods_and_checks": [{"for": ["n = 0"], "about": "DFT in VASP at 0 K, in small ordered cells, from structures that the learned potential PET-MAD proposed. Each functional has its own relaxations. Of the checks against measurements that bear on such cells, r²SCAN+rVV10 passed none and missed 1, as the members' records say."}, {"for": ["n = 1 in 16 formula units, Ti₁₅PbO₃₀F₂", "n = 1 in 8 formula units, Ti₇PbO₁₄F₂"], "about": "DFT in VASP at 0 K, in small ordered cells, from structures that the learned potential PET-MAD proposed. Each functional has its own relaxations. Of the checks against measurements that bear on such cells, r²SCAN+rVV10 passed none and missed 1, as the members' records say. A doped cell is one arrangement in one shape of cell, either of which can decide the sign of a change."}], "members": [{"member": "n = 0", "note": "Its own record lists a doubt.", "r²SCAN+rVV10": 304.0, "PBEsol": 415.0, "LDA": 272.0}, {"member": "n = 1 in 16 formula units, Ti₁₅PbO₃₀F₂", "note": "Its own record lists a doubt.", "r²SCAN+rVV10": 186.0, "PBEsol": 230.0, "LDA": 171.0}, {"member": "n = 1 in 8 formula units, Ti₇PbO₁₄F₂", "r²SCAN+rVV10": 34.3, "PBEsol": 36.3, "LDA": 31.6}], "agreement": {"margin": 8.2, "all methods": {"on_each_member's_sign": {"agree": 3, "disagree": 0}, "on_each_pair's_order": {"agree": 3, "disagree": 0}}, "PBEsol against r²SCAN+rVV10": {"on_each_member's_sign": {"agree": 3, "disagree": 0}, "on_each_pair's_order": {"agree": 3, "disagree": 0}, "mean_difference": 52.3, "mean_absolute_difference_as_percent_of_the_mean_size": 29.9, "mean_absolute_difference_in_changes_between_members_as_percent_of_their_mean_size": 40.4}, "LDA against r²SCAN+rVV10": {"on_each_member's_sign": {"agree": 3, "disagree": 0}, "on_each_pair's_order": {"agree": 3, "disagree": 0}, "mean_difference": -16.6, "mean_absolute_difference_as_percent_of_the_mean_size": 9.5, "mean_absolute_difference_in_changes_between_members_as_percent_of_their_mean_size": 10.9}}}, {"quantity": "the gap, in eV", "methods_and_checks": [{"for": ["n = 0"], "about": "DFT in VASP at 0 K, in small ordered cells, from structures that the learned potential PET-MAD proposed. Each functional has its own relaxations, but for the hybrids and any G₀W₀, which are on the r²SCAN+rVV10 structures. Of the checks against measurements that bear on such cells, HSE06 passed 1 and missed none, as the members' records say."}, {"for": ["n = 1 in 16 formula units, Ti₁₅PbO₃₀F₂", "n = 1 in 8 formula units, Ti₇PbO₁₄F₂"], "about": "DFT in VASP at 0 K, in small ordered cells, from structures that the learned potential PET-MAD proposed. Each functional has its own relaxations, but for the hybrids and any G₀W₀, which are on the r²SCAN+rVV10 structures. Of the checks against measurements that bear on such cells, HSE06 passed 1 and missed none, as the members' records say. A doped cell is one arrangement in one shape of cell, either of which can decide the sign of a change."}], "members": [{"member": "n = 0", "note": "Its own record lists a doubt.", "r²SCAN+rVV10": 2.21, "PBEsol": 1.87, "LDA": 1.84, "HSE06": 3.4, "dielectric-dependent hybrid": 3.0, "G₀W₀": 3.56}, {"member": "n = 1 in 16 formula units, Ti₁₅PbO₃₀F₂", "note": "Its own record lists a doubt.", "r²SCAN+rVV10": 1.05, "PBEsol": 0.97, "LDA": 0.75, "HSE06": 1.82, "dielectric-dependent hybrid": 1.78}, {"member": "n = 1 in 8 formula units, Ti₇PbO₁₄F₂", "r²SCAN+rVV10": 2.22, "PBEsol": 2.06, "LDA": 1.88, "HSE06": 3.08, "dielectric-dependent hybrid": 3.2}], "agreement": {"margin": 0.02, "all methods": {"on_each_member's_sign": {"agree": 3, "disagree": 0}, "on_each_pair's_order": {"agree": 2, "disagree": 1}}, "PBEsol against r²SCAN+rVV10": {"on_each_member's_sign": {"agree": 3, "disagree": 0}, "on_each_pair's_order": {"agree": 2, "disagree": 0, "too_close_to_tell": 1}, "mean_difference": -0.193, "mean_absolute_difference_as_percent_of_the_mean_size": 10.6, "mean_absolute_difference_in_changes_between_members_as_percent_of_their_mean_size": 22.2}, "LDA against r²SCAN+rVV10": {"on_each_member's_sign": {"agree": 3, "disagree": 0}, "on_each_pair's_order": {"agree": 2, "disagree": 0, "too_close_to_tell": 1}, "mean_difference": -0.337, "mean_absolute_difference_as_percent_of_the_mean_size": 18.4, "mean_absolute_difference_in_changes_between_members_as_percent_of_their_mean_size": 6.0}, "HSE06 against r²SCAN+rVV10": {"on_each_member's_sign": {"agree": 3, "disagree": 0}, "on_each_pair's_order": {"agree": 2, "disagree": 0, "too_close_to_tell": 1}, "mean_difference": 0.94, "mean_absolute_difference_as_percent_of_the_mean_size": 51.5, "mean_absolute_difference_in_changes_between_members_as_percent_of_their_mean_size": 35.9}, "dielectric-dependent hybrid against r²SCAN+rVV10": {"on_each_member's_sign": {"agree": 3, "disagree": 0}, "on_each_pair's_order": {"agree": 2, "disagree": 0, "too_close_to_tell": 1}, "mean_difference": 0.833, "mean_absolute_difference_as_percent_of_the_mean_size": 45.6, "mean_absolute_difference_in_changes_between_members_as_percent_of_their_mean_size": 21.4}}}]}